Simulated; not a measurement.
{"formula": "CdCl6", "space_group": "P-1", "property": "spin–orbit splittings at the band edges", "method": {"name": "r²SCAN with spin–orbit coupling", "program": "dft", "known_error": "In our tests on 11 semiconductors with no atom heavier than tellurium, r²SCAN's split-off energies were typically 5% under the measured ones (in Carrier and Wei, arXiv:cond-mat/0403409), while its gaps are usually too narrow, and its spin splittings have had only one test against measurement (Sakano et al., arXiv:1205.3005)."}, "notes": ["The bands, and so the gap, were made self-consistent with spin–orbit coupling, with no atom moved.", "The crystal has an inversion, which with time reversal keeps every level twofold, so no band's spins are split.", "Coordinates of k are in the reciprocal axes of the conventional cell.", "The remaining notes are on the crystal's structure and ground state.", "The gap of a halide in r²SCAN+rVV10 is typically 25 to 35% too narrow, by our tests."], "structure": {"cell": {"a": 3.737, "b": 7.474, "c": 7.104, "alpha": 112.8, "beta": 92.37, "gamma": 96.59}, "sites": [["Cd", "1a", 0, 0, 0], ["Cl", "2i", 0.1049, 0.4327, 0.7428], ["Cl", "2i", 0.168, 0.8261, 0.2762], ["Cl", "2i", 0.4406, 0.8001, 0.76]], "relaxed_in": "r²SCAN+rVV10", "starting_structure": "a calculated one from the Open Quantum Materials Database"}, "values": {"r²SCAN_gap_without_the_coupling_eV": 2.68, "r²SCAN_gap_with_the_coupling_eV": 2.67, "valence_top_at": "near k = (0.12, 0.27, −0.27)", "conduction_bottom_at": "zone-boundary point k = (0.5, 0, −0.5)", "valence_spin_splitting_meV": 0, "valence_spin_splitting_coefficient_α_eV_Å": 0, "conduction_spin_splitting_meV": 0, "conduction_spin_splitting_coefficient_α_eV_Å": 0}, "ground_state": {"method": "r²SCAN+rVV10", "program": "dft", "energy_above_hull_meV_per_atom": 54, "magnetic_order": "none"}, "notes_on_the_results": {"notes": ["Without the coupling, neither edge is a threefold level that lies clear of the other bands, so no split-off energy is given."]}, "run_times": {"this_property": ["r²SCAN single point, 2 runs (7 atoms): 10 s (54 k-points) and 20 s (240 k-points) on 4 vCPUs (Intel Xeon).", "r²SCAN single point with band energies (7 atoms, 54 k-points, bands at 200 k-points): 7 s on 16 vCPUs (Intel Xeon).", "r²SCAN single point with band energies (7 atoms, 54 k-points, bands at 53 k-points): 13 s on 4 vCPUs (Intel Xeon).", "r²SCAN+SOC single point with band energies (7 atoms, 54 k-points, with a search for the band edges over many further k-points): 8 s on 16 vCPUs (AMD EPYC).", "Together these used 6.9 vCPU-minutes."]}}